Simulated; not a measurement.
{"formula": "Tl3InU2Se6", "space_group": "C2/m", "property": "altermagnetism and spin splitting", "method": {"name": "r²SCAN+rVV10", "program": "dft", "known_error": "Its classing of a given order agreed with a second analysis for all 137 antiferromagnets in our tests, so it is as sure as the calculated order and structure."}, "notes": ["These values belong to the calculated collinear order, which may well not be the real one, and another order would have others.", "The values leave out spin–orbit coupling.", "The remaining notes are on the crystal's structure and ground state.", "A partly filled 5f shell has several states in r²SCAN, and a calculation can end in one that is up to 0.1 eV per atom above the lowest, with another gap and another ranking of the magnetic orders.", "The moments on uranium are the spins alone, without the orbital moment, which opposes the spin and is usually as large or larger. The real moments on uranium, and their order, may be quite different, or they may vanish.", "r²SCAN puts the filled 5f levels of uranium too high and the empty ones too low, which can close a gap.", "r²SCAN+rVV10 can give a metal moments that are too large, or that the real one lacks, and can choose the wrong order."], "caution": "The crystal's structure or ground state is in some doubt; see the notes after the results.", "structure": {"cell": {"a": 19.61, "b": 4.112, "c": 9.156, "beta": 109.36}, "sites": [["Tl", "2a", 0, 0, 0], ["Tl", "4i", 0.3356, 0, 0.6618], ["In", "2c", 0, 0, 0.5], ["U", "4i", 0.3337, 0, 0.1652], ["Se", "4i", 0.1577, 0, 0.6077], ["Se", "4i", 0.1748, 0, 0.0641], ["Se", "4i", 0.4908, 0, 0.2786]], "relaxed_in": "r²SCAN+rVV10", "starting_structure": "a calculated one from the Alexandria database"}, "values": {"is_altermagnet": false, "largest_spin_moment_within_a_sphere_μB": 2.45}, "ground_state": {"method": "r²SCAN+rVV10", "program": "dft", "energy_above_hull_meV_per_atom": 36, "magnetic_order": "antiferromagnetic", "kind_of_order_is_decided_in_this_method": false}, "notes_on_the_results": {"notes": ["In the calculated order, spins are parallel out to 7.17 Å, and opposed in all of the U–U pairs at 7.32 Å and in all at 8.05 Å. The real crystal's pattern can be another.", "It isn't an altermagnet, since a translation takes one spin's atoms to the other's, which makes the two spins' bands the same at every k-point. None of the orders that were searched is one.", "The remaining notes are on the crystal's structure and ground state.", "The crystal's relaxation moved far from the starting structure.", "The magnetic order is undecided, since the lowest states are too close to rank with confidence."]}}